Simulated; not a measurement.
{"formula": "Co5Pt", "space_group": "P-62m", "property": "electric field gradients and quadrupole couplings", "method": {"name": "r²SCAN", "program": "dft", "known_error": "In our tests on 74 crystals, none a known magnet or with a U, 83 quadrupole couplings lay typically 10% from the measured ones, but small ones can be far off, and in four salts with nearly degenerate d orbitals Fe's Mössbauer splittings were mostly 1.6 to 3 times too large."}, "notes": ["Spin–orbit coupling is left out, which can move the gradients at and beside Pt. In our tests it moved some heavy elements' by next to nothing, and Bi's in Bi₂Se₃ by over half.", "The gradients are those of the magnetic state, whose order, uneven filling of the orbitals or slight distortion can give a site a gradient or an asymmetry that the structure's symmetry forbids.", "The remaining notes are on the crystal's structure and ground state.", "r²SCAN puts the magnetic metals Cr, Fe and Co too low in energy beside many of their compounds, so one that has been made can seem unstable, most of all where that element is among its competing phases.", "r²SCAN can give a metal moments that are too large, or that the real one lacks, and can choose the wrong order."], "caution": "Some of these results are doubtful; see the notes after them.", "values": {"sites": null}, "structure": {"cell": {"a": 4.431, "c": 4.076}, "sites": [["Co", "2c", "1/3", "2/3", 0], ["Co", "3g", 0.3465, 0, 0.5], ["Pt", "1a", 0, 0, 0]], "relaxed_in": "r²SCAN", "starting_structure": "a calculated one from the Alexandria database"}, "ground_state": {"method": "r²SCAN", "program": "dft", "energy_above_hull_meV_per_atom": 46, "magnetic_order": "ferromagnetic"}, "notes_on_the_results": {"notes": ["The gradients are for atoms at rest. Vzz is the tensor's principal value of largest size, in 10²¹ V/m², and η its asymmetry. A site's number counts its element's sites in the structure's order. None is given as a value, since a gradient at Pt didn't settle.", "The gradient at Pt didn't settle, since its Vzz of about −0.27 changes by 0.16 on a coarser mesh of k-points.", "Vzz at other sites: Co1 +0.15, Co2 −0.74.", "At another element's site that isn't called unsure, a coarser mesh of k-points may change the gradient by up to a quarter, or by 0.04 × 10²¹ V/m² where it is small."]}, "run_times": {"this_property": ["r²SCAN single point with electric field gradients (6 atoms, 7,220 k-points, spin-polarised, 800 eV cutoff): 2.2 min on 16 vCPUs (AMD EPYC).", "r²SCAN single point with electric field gradients (6 atoms, 3,136 k-points, spin-polarised, 800 eV cutoff): 3.9 min on 4 vCPUs (AMD EPYC).", "Together these used 51 vCPU-minutes."]}}